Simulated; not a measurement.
{"formula": "RhRuTaO6", "space_group": "P4_2nm", "property": "electric field gradients and quadrupole couplings", "method": {"name": "r²SCAN", "program": "dft", "known_error": "In our tests on 74 crystals, none a known magnet or with a U, 83 quadrupole couplings lay typically 10% from the measured ones, but small ones can be far off, and in four salts with nearly degenerate d orbitals Fe's Mössbauer splittings were mostly 1.6 to 3 times too large."}, "notes": ["The gradients are for atoms at rest. Vzz is the tensor's principal value of largest size. A coupling is the size of eQVzz/h, for the isotope's tabulated quadrupole moment Q (Stone, IAEA, INDC(NDS)-0833, 2021). A site's number counts its element's sites in the structure's order.", "Spin–orbit coupling is left out, which can move the gradients at and beside Ta. In our tests it moved some heavy elements' by next to nothing, and Bi's in Bi₂Se₃ by over half.", "The gradients are those of the magnetic state, whose order, uneven filling of the orbitals or slight distortion can give a site a gradient or an asymmetry that the structure's symmetry forbids. Where it makes a site's atoms differ, the largest is given. An NQR line leaves out the hyperfine field of that order, which would split it.", "The remaining notes are on the crystal's structure and ground state.", "The magnetic orders were compared without spin–orbit coupling, which is strong on Ru, and can change which is lowest.", "r²SCAN can choose the wrong magnetic order, or give one to a crystal that really has none."], "caution": "Some of these results are doubtful; see the notes after them.", "structure": {"cell": {"a": 4.651, "c": 9.143}, "sites": [["Rh", "2a", 0, 0, 0], ["Ru", "2a", 0, 0, 0.3379], ["Ta", "2a", 0, 0, 0.6671], ["O", "4c", 0.1949, 0.1949, 0.1704], ["O", "4c", 0.1977, 0.1977, 0.5067], ["O", "4c", 0.202, 0.202, 0.83]], "relaxed_in": "r²SCAN", "starting_structure": "a calculated one from the Alexandria database"}, "values": {"sites": {"Rh": {"Vzz_1e21_V_per_m2": -4.8, "asymmetry": 0.17}, "Ru": {"Vzz_1e21_V_per_m2": 13.0, "asymmetry": 0.21, "isotope": "101Ru", "quadrupole_coupling_size_MHz": 144, "highest_NQR_line_MHz": 42.9}, "Ta": {"Vzz_1e21_V_per_m2": -5.78, "asymmetry": 0.81, "isotope": "181Ta", "quadrupole_coupling_size_MHz": 443, "highest_NQR_line_MHz": 88.3}, "O1": {"Vzz_1e21_V_per_m2": -7.19, "asymmetry": 0.43, "Vzz_axis": "at right angles to c", "isotope": "17O", "quadrupole_coupling_size_MHz": 4.45, "highest_NQR_line_MHz": 1.29}, "O2": {"Vzz_1e21_V_per_m2": 7.15, "asymmetry": 0.61, "Vzz_axis": "at 73° to its shortest bond (to Ta)", "isotope": "17O", "quadrupole_coupling_size_MHz": 4.42, "highest_NQR_line_MHz": 1.25}, "O3": {"Vzz_1e21_V_per_m2": 7.51, "asymmetry": 0.79, "Vzz_axis": "at 31° to its shortest bond (to Ru)", "isotope": "17O", "quadrupole_coupling_size_MHz": 4.65, "highest_NQR_line_MHz": 1.27}}}, "ground_state": {"method": "r²SCAN", "program": "dft", "energy_above_hull_meV_per_atom": 25, "magnetic_order": "antiferromagnetic"}, "notes_on_the_results": {"notes": ["By Löwdin's projections, O1's p orbital along the axis of Vzz holds 1.75 electrons, and the two across it 1.59 each on average; O2's p orbital along the axis of Vzz holds 1.53 electrons, and the two across it 1.69 each on average; O3's p orbital along the axis of Vzz holds 1.53 electrons, and the two across it 1.69 each on average. These counts move charge from anions to cations, so they compare only between sites with like neighbours, and to about 0.03 electron. In our tests an imbalance of under 0.2 electron followed the gradient poorly.", "Where the asymmetry is near 1, Vzz's sign and axis say little.", "The remaining notes are on the crystal's structure and ground state.", "Without a U, the gap in r²SCAN of a compound with moments on an open d shell can be several times too narrow."]}, "run_times": {"this_property": ["r²SCAN single point with electric field gradients (36 atoms, 243 k-points, spin-polarised): 45 s on 16 vCPUs (AMD EPYC).", "r²SCAN single point (36 atoms, 243 k-points, spin-polarised): 61 s on 16 vCPUs (AMD EPYC).", "Together these used 28 vCPU-minutes."]}}